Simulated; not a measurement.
{"formula": "Bi2MoO6", "space_group": "Pca2_1", "property": "Bader charges", "method": {"name": "r²SCAN, with Bader's analysis of the density", "program": "our DFT code", "known_error": "In our tests on over 100 crystals, our DFT code's and VASP's mean charges of an element differed by 0.01 e in the median, and by about 0.3 e at most, in perchlorates, where our DFT code's match a calculation with all the electrons."}, "notes": ["Sites are numbered by element in the order of the structure's list, and are given only where an element's atoms differ by 0.05 e or more.", "A Bader charge is not an oxidation state: in a salt it's usually smaller, and in an alloy it also counts how the atoms share the space.", "Our own script averages the atoms' charges, and gives any maximum of the density on a bond between two like atoms of a non-metal or metalloid to those atoms.", "The values leave out spin–orbit coupling."], "caution": "The crystal's structure or ground state is in some doubt; see the notes after the results.", "structure": {"cell": {"a": 5.539, "b": 16.319, "c": 5.551}, "sites": [["Bi", "4a", 0.0257, 0.0772, 0.0123], ["Bi", "4a", 0.0234, 0.5771, 0.5], ["Mo", "4a", 0.0073, 0.7496, 0.9805], ["O", "4a", 0.0724, 0.6431, 0.8836], ["O", "4a", 0.0816, 0.1445, 0.4002], ["O", "4a", 0.1976, 0.272, 0.7143], ["O", "4a", 0.2229, 0.7714, 0.6376], ["O", "4a", 0.2355, -0.0004, 0.7256], ["O", "4a", 0.2356, 0.4996, 0.2111]], "relaxed_in": "r²SCAN", "starting_structure": "a measured one from the Crystallography Open Database"}, "values": {"mean_charges_e": {"Bi": 2.01, "Mo": 2.81, "O": -1.14}, "charges_of_unlike_sites_e": {"O1": -1.13, "O2": -1.13, "O3": -1.03, "O4": -1.05, "O5": -1.24, "O6": -1.24}, "mean_basin_volumes_Å3": {"Bi": 18.5, "Mo": 9.0, "O": 13.3}}, "ground_state": {"method": "r²SCAN", "program": "our DFT code", "energy_above_hull_meV_per_atom": 0, "magnetic_order": "none"}, "notes_on_the_results": {"notes": ["The remaining notes are on the crystal's structure and ground state.", "Only estimates put some other structures of this formula higher, so one may still be lower. They rest partly on a stored DFT result in our DFT code's r²SCAN+rVV10, shifted by a fit to the scale of our DFT code's r²SCAN, and partly on a structure that a learned potential relaxed, and DFT didn't.", "Without spin–orbit coupling, a wide gap in r²SCAN of an oxide of Bi is typically within about 10% of the measured edge of absorption."]}, "run_times": {"this_property": ["Our DFT code, r²SCAN single point with Bader charges (36 atoms, 100 k-points): 25 s on 16 vCPUs (AMD EPYC)."]}}